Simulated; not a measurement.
{"formula": "ZrNi", "space_group": "Cmcm", "property": "sound speeds, the Debye temperature, and rough estimates of the thermal conductivity", "method": {"name": "Christoffel's equation for sound, starting from the crystal as relaxed in r²SCAN+D4", "program": "dft", "run_in": "r²SCAN+D4", "by_quantity": ["Debye temperature, longitudinal speed of sound, transverse speed of sound: r²SCAN+D4, from the elastic constants"], "in_general": "The elastic constants, from strained cells in the ground state's own method, give the speeds and the Debye temperature. Cahill's model gives the conductivity of a glass, and Slack's formula a rough one for the crystal, with no scattering calculated and the anharmonicity guessed from Poisson's ratio. In our test on 51 measured crystals, with r²SCAN's elastic constants, Slack's was typically off by a factor of 2.6, either way. The ground state's own program gives the stresses. Our own scripts fit the elastic constants to them, and apply the published formulas."}, "values": {"longitudinal_sound_speed_of_a_polycrystal_in_km/s": 5.15, "shear_sound_speed_of_a_polycrystal_in_km/s": 2.27, "Debye_mean_of_the_sound_speeds_in_km/s": 2.5, "highest_sound_speed_in_any_direction_in_km/s": 5.88, "lowest_sound_speed_in_any_direction_in_km/s": 1.04, "acoustic_impedance_of_a_polycrystal_in_MRayl": 39.0, "Debye_temperature_from_the_elastic_constants_in_K": 293, "least_lattice_thermal_conductivity_at_300_K_by_Cahill's_model_in_W/(m_K)": 0.76, "lattice_thermal_conductivity_at_300_K_by_Slack's_formula_in_W/(m_K)": null}, "structure": {"cell": {"a": 3.258, "b": 10.002, "c": 4.039}, "sites": [["Zr", "4c", 0, 0.1382, 0.25], ["Ni", "4c", 0, 0.4168, 0.25]], "relaxed_in": "r²SCAN+D4", "starting_structure": "a measured one from the Crystallography Open Database"}, "notes_on_the_results": {"notes": ["Sound, from the elastic constants by the DFT code's r²SCAN+D4: in a polycrystal 5.15 km/s lengthwise and 2.27 in shear, from a bulk modulus of 149 GPa, a shear modulus of 39.0 GPa and a density of 7.57 g/cm³. Its acoustic impedance is 39.0 MRayl.", "The three waves' speeds in km/s are 5.12, 3.07 and 1.04 along a; 5.31, 3.49 and 1.04 along b; 5.34, 3.49 and 3.07 along c. Over all directions they range from 1.04 to 5.88.", "Debye temperature: 293 K, from a mean speed of 2.50 km/s, which is over the single crystal's directions and weights the slowest waves most.", "Cahill's model gives 0.76 W/(m K) at 300 K for the conductivity that its lattice would have as a glass, which is roughly the least that it could have.", "In r²SCAN+D4 it is a metal, whose electrons carry and scatter heat, so Slack's estimate is left out.", "A scan of these strained cells with the program dftd4 found no sharp step in D4."]}, "run_times": {"this_calculation": ["r²SCAN+D4 relaxation in a fixed cell for the elastic constants, 7 runs (4 atoms, 9,522 k-points): from 63 s (3 steps) to 3.2 min (5 steps) on 16 vCPUs (AMD EPYC), summing to 13 min.", "dftd4, D4 dispersion coefficients under strain (4 atoms): 2 s on 4 vCPUs (Intel Xeon).", "Together these used 3.6 vCPU-hours."]}}